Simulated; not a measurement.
{"formula": "Li4Dy3TmTe8", "space_group": "R-3m", "property": "refractive index and optical absorption", "method": {"name": "r²SCAN+rVV10 by independent particles, moved to HSE06's gap, without excitons, local fields, phonons or spin–orbit coupling", "program": "our DFT code", "known_error": "We have no test with 4f electrons held in the core, and in our tests on 54 other crystals with direct gaps over 1.2 eV, it missed the refractive index measured below the gap by 3% on average."}, "notes": ["If p, d or f levels of Te form a band edge, spin–orbit coupling mixes them, which can brighten a weak or forbidden transition, though not one that parity forbids. The 4f electrons of Dy and Tm are held in the core, so every transition from or to them is missing, and the real crystal can absorb light below these onsets.", "The onsets share the error of HSE06's gap. In our tests on six semiconductors with 4f electrons in the core, HSE06's gap was narrower than the measured one, mostly an edge of absorption, by 0.35 eV on average and by up to 0.6.", "The remaining notes are on the crystal's structure and ground state.", "Dy and Tm are calculated as trivalent, with their 4f electrons held in the core, so those moments and levels are left out. Their PAW files are pslibrary's, regenerated with an added f projector that was set by agreement with VASP.", "Tm's empty 4f level may really lie below the conduction band, and narrow the gap.", "The gap in r²SCAN+rVV10 is typically 20 to 30% too narrow, by our tests.", "With spin–orbit coupling a gap in r²SCAN+rVV10 is usually too narrow, so it needn't be nearer the real one than the gap without.", "The ground state's values with spin–orbit coupling are our DFT code's without it, plus the changes that VASP finds in r²SCAN, since our DFT code can't add it with our PAW files that hold 4f electrons in the core."], "caution": "Some of these results are doubtful; see the notes after them.", "structure": {"cell": {"a": 8.607, "c": 21.025}, "sites": [["Li", "3a", 0, 0, 0], ["Li", "9e", 0.5, 0, 0], ["Dy", "9d", 0.5, 0, 0.5], ["Tm", "3b", 0, 0, 0.5], ["Te", "6c", 0, 0, 0.2517], ["Te", "18h", 0.1653, 0.8347, 0.5845]], "relaxed_in": "r²SCAN+rVV10", "starting_structure": "a calculated one from the Alexandria database"}, "values": {"refractive_index_at_long_wavelengths": 2.77, "electronic_permittivity": 7.69, "refractive_index_at_589_nm": 3.16, "refractive_index_at_589_nm_by_polarisation": {"across c": 3.24, "along c": 2.97}, "birefringence_at_long_wavelengths": 0.137, "birefringence_at_589_nm": 0.271, "abbe_number": null, "onset_of_direct_absorption_at_1_per_μm_eV": 2.81, "onset_above_band_gap_eV": 1.26, "onset_of_direct_absorption_at_10_per_μm_eV": 2.89, "direct_absorption_at_589_nm_per_μm": 0.029, "efficiency_of_an_ideal_solar_cell_0.5_μm_thick_by_direct_absorption_percent": 4.3}, "ground_state": {"method": "r²SCAN+rVV10", "program": "our DFT code", "energy_above_hull_meV_per_atom": 1, "magnetic_order_without_4f_moments": "none"}, "notes_on_the_results": {"notes": ["Every transition is moved up by 0.32 eV, which makes the least direct gap 1.55 eV, as in HSE06. That is also its band gap. The calculated cell is nearly 4 copies of a smaller one, whose bands it folds together, so the least direct gap here may be an indirect gap of that smaller cell.", "The transition across r²SCAN+rVV10's least direct gap, at Γ in this cell's folded zone, is forbidden or nearly so: its Kane energy 2|p|²/m is under 0.01 eV. The first transition at that point whose mean Kane energy is 1 eV or more lies 1.28 eV higher.", "Direct absorption that is under 1 per μm, but can still matter in a thick piece, begins at the least direct gap of 1.55 eV.", "The polarisations' onsets lie close together: their spread, from where one reaches 1 per μm to where all do, is 0.03 eV.", "Up to 9 eV, the mean ε₂, smoothed by 0.1 eV, has peaks of 18 at 3.1 eV and 13 at 5.8 eV.", "Light of 589 nm lies above the direct gap, so the index there is the real part of a complex one, which we haven't tested and which can change fast with the wavelength. The mean index rises by 0.4965 from 656 to 486 nm, for an Abbe number of 4.3, which doesn't count, since the crystal absorbs at or near those wavelengths.", "Sunlight (AM1.5G) offers 27.1 mA/cm² above the band gap of 1.55 eV, of which a film 500 nm thick on a mirror, with no reflection at its front, absorbs 3.8. With only the radiative loss of a perfect absorber with that gap, a film's efficiency would be 4.3%.", "Spin–orbit coupling, which is left out, narrows the band gap by an estimated 0.30 eV, and may move the onsets by as much. The absorption at 589 nm could then be much stronger. A solar cell's efficiency could be far from this one.", "The remaining notes are on the crystal's structure and ground state.", "The ground state's band edges weren't searched for again with spin–orbit coupling, so its gap with that may be too wide."]}, "run_times": {"this_property": ["Our DFT code, HSE06 single point (16 atoms, 50 k-points): 1.8 min on 16 vCPUs (Intel Xeon).", "Our DFT code, r²SCAN+rVV10 single point with independent-particle optics (16 atoms, 50 k-points, 192 bands, k·p interpolation between the k-points): 2.6 min on 4 vCPUs (Intel Xeon).", "Our DFT code, r²SCAN+rVV10 single point with independent-particle optics (16 atoms, 50 k-points, 1 k-point for the optics, 45 empty bands): 53 s on 4 vCPUs (Intel Xeon).", "Together these used 43 vCPU-minutes."]}}